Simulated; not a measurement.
{"series": "Guests put into the same voids of amorphous Ti₃₈B₂₅N₃₇, in which only the guest changes", "guest": "Li", "host": "amorphous Ti₃₈B₂₅N₃₇", "what": "One extra Li atom, put in turn into each cell's roomiest void and the roomiest that lies 4.5 Å or more from that, and the lowest way that was found out of the place in which it comes to rest. That can be the site of a host atom, which it has pushed away. These are single hops, often uphill or with neighbours moving too, and not a path across the film.", "method": "Plane-wave PAW DFT in our DFT code, in neutral cells at the host's own lattice, with a Gaussian smearing of 0.1 eV and no vibrational terms. r²SCAN relaxed the atoms to about 0.025 eV/Å, and ran climbing-image elastic bands to 0.06, at the one k-point (¼, ¼, ¼) and without the program's default test that a top has only one unstable direction. Its energies are single points with a search for lower electronic states, on a shifted 2×2×2 mesh, with a smooth cutoff centred on 510 eV, and are extrapolated to no smearing. PBEsol and RPBE have the same structures, scaled to the host's volume in that functional, with no relaxation or search of their own, so a very low barrier can come out negative. They start from r²SCAN's state, or for a foreign guest from V to Ni afresh, with a moment on it.", "search": "The learned potential PET-MAD-S 1.6 let the guest fall, up to six times, to any lower state that it found within 2 Å or behind a barrier under 0.3 eV. It then pulled it in up to 16 directions until it rested in a well 2 Å or more away, and relaxed up to six of those paths. r²SCAN ran up to four of the lowest. From r²SCAN's start, another learned potential then made bands to up to 32 points around the guest, and r²SCAN ran up to three of the lowest. Where r²SCAN met a lower start, both searches proposed again from there, for up to six rounds in all. r²SCAN's lowest band from the last start that moves the guest 1.8 Å or more is given, with any that ends in a well preferred. In 1 of the voids a like guest's result pointed to a much lower path or site, so its path, or its whole structure with this guest in its place, was tried too, with more rounds from any lower start. ", "definitions": "The solution energy is the cell's with the guest, less the host's and that of an atom of the guest's element. Where the host relaxed to a lower state once the guest was taken out, that state is the reference (host_settled_by_eV). The barrier is the path's top over its start, and the top over the element is the sum of those two. Any settling of the glass along the path counts in its top and end. An element's reference is its crystal, relaxed in each functional: body-centred cubic Li. A rate is (kT/h) exp(−barrier/kT), with that prefactor assumed, for a guest that is already at the start. It ignores the hop back, and so is no rate of diffusion. Neighbours lie within 0.45 Å of the sum of the two covalent radii. Charges and volumes are Bader's, and are null where the program warned of unstable basins at or beside the guest, and for Be, whose charges proved erratic. Moments are Hirshfeld's, and in a host that is otherwise no magnet a small one on the cell alone may be an artefact. atoms_near lists those within 3.6 Å of the guest, by their x, y and z from it in Å. band is at the one k-point, and gives each image's distance of the guest from its start in Å, and its energy in eV. Of the other bands, an unfinished one was usually stopped as too high, so its top is no saddle, and one to no well ends under 0.05 eV below its top. band's_warnings are the program's own codes. estimated_change_at_a_relaxed_volume_eV comes from the pressures and the bulk modulus, and isn't included in any value.", "lab_check": "This missed its check. It rests on three loose measurements of Cu's activation energy, with a mark of 25% on average. The last probably includes the energy of solution, and our mean top over the element is 58% under it. We found no value that we could use for amorphous Ta–N, Ta–Si–N, Ti–Si–N, W–N or a carbide. In 32 scored cases in metallic glasses the same barrier was on average 53% off, and too low in all. So these single hops' barriers and rates shouldn't be taken for those of long-range diffusion. No solution energy was checked.", "known_errors": "Sites differ, so in nitrides and carbides a case's mean solution energy has a standard error of about 0.24 eV (34% of its typical size), and its mean barrier one of 0.23 eV (18%). In other hosts those are 0.16 eV (26%) and 0.18 eV (16%). A missed path leaves a barrier too high, and a missed site leaves a solution energy too high and usually its barrier too low. A settling of the glass that no run exposed counts as binding, and leaves a solution energy too low. The later rounds of the search lowered the first round's top by over 0.1 eV in 161 of 791 voids. In 5% of hops the motion across the top is chiefly the host's, so the barrier of the guest's own step may differ. In 15 cases, a search twice as hard from another seed moved 90 solution energies by a mean of 0.24 eV (31% of their mean size): 22 down and 14 up by over 0.1 eV, and at worst by 2.0. It moved 88 barriers by a mean of 0.29 eV (22% of their mean size): 22 down and 24 up by over 0.1 eV, and at worst by 2.5. It moved those 15 cases' mean barriers by a mean of 0.16 eV (12% of their mean size). Going from the one k-point to the mesh moved 1309 barriers of voids and vacancies by a mean of 0.05 eV (5% of their mean size), and a 3×3×3 mesh then moved 16 voids' barriers by a mean of 0.02 eV (1% of their mean size). VASP's r²SCAN, on the same structures, differed from 23 barriers by a mean of 0.005 eV (0.5% of their mean size). The test of a top's order left 13 voids' barriers unchanged, 12 of them in metallic glasses. Three more, in trial cells of nitrides, gave no comparison, as the repeat found a lower start. No larger cell was tried.", "the_host": {"cells": "3 periodic cells with no surface, chosen from four or five for a low energy and no strong Bragg peak, though so small a cell can be partly ordered or demixed. Learned potentials quenched them from the melt (NEP89, under 1 GPa, at about 7 and 8 K/ps; PET-MAD-S 1.6 at about 300 K/ps), with springs to keep hot anions from pairing. The learned PET-MAD-S 1.6 annealed each briefly and kept whichever of 400 or more local disturbances, swaps of unlike atoms among them, lowered it, and r²SCAN relaxed it to about zero stress. Such a glass can still settle further, and a deposited film can be more porous, less pure or crystalline.", "atoms_in_a_cell": {"B": 30, "N": 45, "Ti": 45}, "in_r²SCAN_without_spin": {"density_g_cm3": 4.27, "one_cell's_rough_bulk_modulus_GPa": 180, "states_at_the_Fermi_level_per_eV_and_atom": 0.31, "mean_Bader_charges_e": {"B": 0.27, "N": -1.88, "Ti": 1.7}}}, "over_the_voids": {"solution_energy_eV": {"count": 6, "mean": {"r²SCAN": -0.83, "PBEsol": -0.95, "RPBE": -0.69}, "r²SCAN's_range": [-1.34], "r²SCAN's_standard_error": 0.17, "methods'_agreement_beyond_0.05_eV": {"on_each_member's_sign": {"agree": 5, "disagree": 0, "too_close_to_tell": 1}, "on_each_pair's_order": {"agree": 14, "disagree": 0, "too_close_to_tell": 1}}}, "barrier_eV": {"count": 6, "mean": {"r²SCAN": 1.1, "PBEsol": 1.15, "RPBE": 1.01}, "r²SCAN's_range": [2.1], "r²SCAN's_standard_error": 0.26, "methods'_agreement_beyond_0.05_eV": {"on_each_member's_sign": {"agree": 6, "disagree": 0}, "on_each_pair's_order": {"agree": 15, "disagree": 0}}}, "top_over_the_element_eV": {"count": 6, "mean": {"r²SCAN": 0.28, "PBEsol": 0.2, "RPBE": 0.32}, "r²SCAN's_range": [-0.45, 0.76], "r²SCAN's_standard_error": 0.18, "methods'_agreement_beyond_0.05_eV": {"on_each_member's_sign": {"agree": 5, "disagree": 1}, "on_each_pair's_order": {"agree": 12, "disagree": 0, "too_close_to_tell": 3}}}}, "voids": [{"cell": 1, "solution_energy_eV": {"r²SCAN": -0.9, "PBEsol": -1.09, "RPBE": -0.73}, "barrier_eV": {"r²SCAN": 0.87, "PBEsol": 0.87, "RPBE": 0.84}, "top_over_the_element_eV": {"r²SCAN": -0.04, "PBEsol": -0.22, "RPBE": 0.11}, "end_over_start_eV": {"r²SCAN": 0.42, "PBEsol": 0.42}, "log10_of_the_hop's_rate_per_s": {"100 °C": {"r²SCAN": 1.2, "PBEsol": 1.2, "RPBE": 1.5, "spread": 0.3}, "400 °C": {"r²SCAN": 6.7, "PBEsol": 6.7, "RPBE": 6.8, "spread": 0.1}}, "in_r²SCAN": {"start's_distance_from_the_void_Å": 0.7, "at_the_start": {"neighbours": {"B": {"count": 1, "shortest_Å": 2.22, "mean_Å": 2.22}, "N": {"count": 4, "shortest_Å": 1.93, "mean_Å": 2.12}, "Ti": {"count": 7, "shortest_Å": 2.62, "mean_Å": 2.91}}, "charge_e": 0.87, "volume_Å³": 3.0, "moment_μB": 0.0, "atoms_near": "N -0.93 -1.69 -0.05; N 1.07 1.83 0.13; N -1.90 0.99 -0.48; N 1.73 -1.19 0.72; B -0.95 -1.45 1.39; Ti -0.65 2.33 -1.00; Ti 2.48 0.59 0.63; B -1.13 -0.09 2.46; Ti -2.70 -0.33 0.64; Ti 1.03 -0.95 2.59; Ti -0.56 -2.29 -1.91; Ti 0.60 -2.94 0.77; N 1.15 -1.26 -2.64; Ti 0.66 2.32 2.19; N -1.60 -0.89 -2.79; Ti 0.00 0.29 -3.34; N 1.96 0.80 2.65; Ti 2.89 -1.85 -0.73; B 1.46 3.16 -0.42"}, "host_atoms_displaced_over_1_Å_at_the_start": {}, "rise_in_the_cell's_pressure_on_insertion_GPa": 0.2, "estimated_change_at_a_relaxed_volume_eV": {"solution_energy": 0.0, "barrier": 0.0}, "at_the_top": {"neighbours": {"N": {"count": 3, "shortest_Å": 2.02, "mean_Å": 2.1}, "Ti": {"count": 6, "shortest_Å": 2.39, "mean_Å": 2.74}}, "charge_e": 0.86, "volume_Å³": 3.2, "moment_μB": 0.0, "cell's_moment_μB": 0.5, "atoms_near": "N -0.22 1.40 1.44; N 2.09 -0.34 0.23; N -0.24 -1.64 -1.36; Ti 1.13 0.13 2.11; N 0.30 1.02 -2.28; Ti 1.45 -0.61 -2.02; Ti -1.46 -0.09 -2.11; Ti -2.01 1.84 0.38; N 0.44 -1.68 2.14; Ti 1.55 -2.29 0.63; B 0.10 2.75 0.92; N -0.54 3.11 -0.33; B 0.69 -2.74 -1.65; N -2.25 -2.06 1.22; Ti -1.92 -2.65 -0.60; N -2.57 1.53 -1.67; N -3.40 0.62 0.75; Ti 3.23 1.39 0.61"}, "moving_most_across_the_top": "the guest", "at_the_end": {"neighbours": {"B": {"count": 1, "shortest_Å": 2.19, "mean_Å": 2.19}, "N": {"count": 5, "shortest_Å": 1.97, "mean_Å": 2.15}, "Ti": {"count": 8, "shortest_Å": 2.63, "mean_Å": 2.81}}, "charge_e": 0.86, "volume_Å³": 2.8, "moment_μB": 0.0, "cell's_moment_μB": 0.4}, "jump_Å": 3.17, "neighbours_left_behind": 9, "other_atoms_that_moved_over_1_Å": [], "band": [[0.0, 0.0], [0.0, 0.03], [0.6, 0.17], [1.4, 0.69], [1.9, 0.91], [2.4, 0.8], [2.7, 0.62], [3.2, 0.47]], "other_bands'_tops_eV": ["0.94", "3.71 (unfinished)", "3.97 (unfinished)", "1.21 (unfinished)"], "moved_with_spin": false, "rise_in_the_cell's_pressure_from_start_to_top_GPa": 0.0}}, {"cell": 1, "solution_energy_eV": {"r²SCAN": -0.86, "PBEsol": -1.06, "RPBE": -0.71}, "barrier_eV": {"PBEsol": 0.42, "RPBE": 0.38}, "top_over_the_element_eV": {"r²SCAN": -0.45, "PBEsol": -0.64, "RPBE": -0.33}, "end_over_start_eV": {"PBEsol": 0.23, "RPBE": 0.18}, "log10_of_the_hop's_rate_per_s": {"100 °C": {"r²SCAN": 7.5, "PBEsol": 7.2, "RPBE": 7.8, "spread": 0.6}, "400 °C": {"r²SCAN": 10.1, "PBEsol": 10.0, "RPBE": 10.3, "spread": 0.3}}, "in_r²SCAN": {"start's_distance_from_the_void_Å": 0.4, "at_the_start": {"neighbours": {"B": {"count": 2, "shortest_Å": 2.23, "mean_Å": 2.3}, "N": {"count": 2, "shortest_Å": 1.96, "mean_Å": 2.06}, "Ti": {"count": 7, "shortest_Å": 2.62, "mean_Å": 2.89}}, "charge_e": 0.86, "volume_Å³": 3.1, "moment_μB": 0.0}, "host_atoms_displaced_over_1_Å_at_the_start": {}, "rise_in_the_cell's_pressure_on_insertion_GPa": 0.16, "estimated_change_at_a_relaxed_volume_eV": {"solution_energy": 0.0, "barrier": 0.0}, "at_the_top": {"neighbours": {"N": {"count": 2, "shortest_Å": 1.89, "mean_Å": 2.15}, "Ti": {"count": 4, "shortest_Å": 2.49, "mean_Å": 2.7}}, "charge_e": 0.87, "volume_Å³": 3.3, "moment_μB": 0.0, "atoms_near": "N -0.91 -1.66 -0.12; N 1.83 -0.11 1.54; N -0.90 0.54 2.22; Ti 0.78 1.54 1.79; N -0.11 2.51 0.01; B -1.98 -1.48 0.84; B -1.42 2.21 -0.52; Ti -0.21 -1.93 -1.96; Ti 0.58 1.65 -2.13; B 1.67 -0.41 -2.17; Ti 0.23 -1.58 2.31; N -2.52 1.55 0.17; B -1.74 -0.62 2.55; B 2.78 0.83 -1.66; B 2.00 -2.07 -1.75; B 0.46 -0.35 -3.47"}, "moving_most_across_the_top": "the guest", "at_the_end": {"neighbours": {"B": {"count": 2, "shortest_Å": 2.09, "mean_Å": 2.31}, "N": {"count": 3, "shortest_Å": 1.97, "mean_Å": 2.04}, "Ti": {"count": 4, "shortest_Å": 2.58, "mean_Å": 2.84}}, "charge_e": 0.87, "volume_Å³": 3.2, "moment_μB": 0.0, "cell's_moment_μB": 0.5}, "jump_Å": 3.52, "neighbours_left_behind": 9, "other_atoms_that_moved_over_1_Å": [], "band": [[0.0, 0.0], [0.7, 0.2], [1.3, 0.38], [1.9, 0.17], [2.3, -0.03], [2.7, 0.2], [3.1, 0.25], [3.5, 0.18]], "band's_warnings": ["neb_end_point"], "other_bands'_tops_eV": ["0.38", "0.38", "1.47 (unfinished)"], "moved_with_spin": false, "rise_in_the_cell's_pressure_from_start_to_top_GPa": 0.16}}, {"cell": 2, "doubts": ["Some of these results are doubtful; see the notes after them."], "solution_energy_eV": {"r²SCAN": -0.64, "PBEsol": -0.75, "RPBE": -0.56}, "barrier_eV": {"r²SCAN": 1.06, "PBEsol": 1.17, "RPBE": 1.05}, "top_over_the_element_eV": {"r²SCAN": 0.42, "PBEsol": 0.42, "RPBE": 0.49}, "end_over_start_eV": {"r²SCAN": 0.45, "PBEsol": 0.63, "RPBE": 0.43}, "log10_of_the_hop's_rate_per_s": {"100 °C": {"r²SCAN": -1.4, "PBEsol": -2.9, "RPBE": -1.3, "spread": 1.6}, "400 °C": {"r²SCAN": 5.2, "PBEsol": 4.4, "RPBE": 5.3, "spread": 0.9}}, "in_r²SCAN": {"start's_distance_from_the_void_Å": 0.2, "at_the_start": {"neighbours": {"N": {"count": 4, "shortest_Å": 2.14, "mean_Å": 2.22}, "Ti": {"count": 8, "shortest_Å": 2.6, "mean_Å": 2.9}}, "charge_e": 0.88, "volume_Å³": 3.1, "moment_μB": 0.0}, "host_atoms_displaced_over_1_Å_at_the_start": {}, "rise_in_the_cell's_pressure_on_insertion_GPa": 1.07, "estimated_change_at_a_relaxed_volume_eV": {"solution_energy": -0.03, "barrier": 0.0}, "at_the_top": {"neighbours": {"N": {"count": 4, "shortest_Å": 2.04, "mean_Å": 2.15}, "Ti": {"count": 7, "shortest_Å": 2.48, "mean_Å": 2.88}}, "charge_e": 0.88, "volume_Å³": 3.1, "moment_μB": 0.0, "atoms_near": "N 1.11 0.09 1.71; N 1.46 0.57 -1.43; N 0.43 -2.14 0.11; N -1.53 0.51 -1.56; Ti 1.56 -1.40 -1.33; Ti 0.23 1.86 1.93; N 0.56 2.65 0.21; Ti -1.12 2.33 -0.85; B -1.41 -0.79 -2.28; Ti 1.82 -1.72 1.43; N -2.45 -0.89 1.27; Ti -1.15 -2.40 1.16; N -0.15 -1.48 -2.53; N -1.34 0.85 2.73; B -1.81 -0.52 2.55; Ti 0.25 0.71 -3.11; Ti 2.47 2.20 0.13; N 3.12 -1.19 0.08; Ti -3.19 -0.97 -0.66; B 2.72 0.81 -2.09; Ti -3.08 1.04 1.38"}, "moving_most_across_the_top": "Ti, 3.3 Å from the guest", "at_the_end": {"neighbours": {"B": {"count": 1, "shortest_Å": 2.44, "mean_Å": 2.44}, "N": {"count": 4, "shortest_Å": 1.95, "mean_Å": 2.06}, "Ti": {"count": 6, "shortest_Å": 2.45, "mean_Å": 2.75}}, "charge_e": 0.86, "volume_Å³": 2.8, "moment_μB": 0.0}, "jump_Å": 2.42, "neighbours_left_behind": 7, "other_atoms_that_moved_over_1_Å": ["Ti 1.8"], "band": [[0.0, 0.0], [0.2, 0.2], [0.4, 0.68], [0.4, 1.05], [0.5, 0.91], [0.7, 0.92], [0.9, 0.99], [1.2, 0.72], [1.6, 0.59], [2.0, 0.49], [2.4, 0.39]], "other_bands'_tops_eV": ["1.73 (unfinished)", "1.97 (unfinished)", "2.05 (unfinished)", "2.18 (unfinished)", "2.22 (unfinished)", "2.62 (unfinished)"], "moved_with_spin": false, "rise_in_the_cell's_pressure_from_start_to_top_GPa": -0.05}, "notes_on_the_results": {"doubts": ["The motion across the top is chiefly that of other atoms, so the barrier of the hopping atom's own step may differ."]}}, {"cell": 2, "doubts": ["Some of these results are doubtful; see the notes after them."], "solution_energy_eV": {"r²SCAN": -1.08, "PBEsol": -1.16, "RPBE": -0.97}, "end_over_start_eV": {"RPBE": 1.57}, "log10_of_the_hop's_rate_per_s": {"100 °C": {"r²SCAN": -8.9, "PBEsol": -8.7, "RPBE": -8.3, "spread": 0.6}, "400 °C": {"r²SCAN": 1.1, "PBEsol": 1.2, "RPBE": 1.4, "spread": 0.3}}, "in_r²SCAN": {"start's_distance_from_the_void_Å": 0.1, "at_the_start": {"neighbours": {"B": {"count": 2, "shortest_Å": 2.23, "mean_Å": 2.37}, "N": {"count": 4, "shortest_Å": 2.1, "mean_Å": 2.14}, "Ti": {"count": 6, "shortest_Å": 2.48, "mean_Å": 2.87}}, "charge_e": 0.86, "volume_Å³": 2.9, "moment_μB": 0.0}, "host_atoms_displaced_over_1_Å_at_the_start": {}, "rise_in_the_cell's_pressure_on_insertion_GPa": 0.95, "estimated_change_at_a_relaxed_volume_eV": {"solution_energy": -0.02, "barrier": -0.02}, "at_the_top": {"neighbours": {"B": {"count": 1, "shortest_Å": 2.22, "mean_Å": 2.22}, "N": {"count": 4, "shortest_Å": 2.01, "mean_Å": 2.16}, "Ti": {"count": 7, "shortest_Å": 2.53, "mean_Å": 2.94}}, "charge_e": 0.87, "volume_Å³": 3.0, "moment_μB": 0.0, "atoms_near": "N 1.32 -0.55 1.42; N 1.76 0.79 -0.89; N -1.54 0.92 -1.25; B -1.25 -0.43 -1.78; N -1.75 0.28 1.49; Ti 0.08 0.59 2.46; B 2.03 1.64 0.27; Ti 1.39 -0.54 -2.26; N 0.93 2.33 1.04; Ti -2.75 -0.61 -0.07; B -1.13 -2.59 0.73; Ti 0.86 -2.29 1.78; Ti -0.88 2.79 -0.83; Ti -0.87 -2.58 -1.60; Ti 3.25 -0.42 -0.03; B -2.03 -0.76 2.51; N 1.19 -2.54 -1.84; B -1.12 -2.15 2.41; B -0.70 -1.03 -3.34"}, "moving_most_across_the_top": "Ti, 3.0 Å from the guest", "at_the_end": {"neighbours": {"B": {"count": 2, "shortest_Å": 2.33, "mean_Å": 2.43}, "N": {"count": 3, "shortest_Å": 2.02, "mean_Å": 2.16}, "Ti": {"count": 6, "shortest_Å": 2.63, "mean_Å": 2.9}}, "charge_e": 0.87, "volume_Å³": 3.1, "moment_μB": 0.0}, "jump_Å": 2.63, "neighbours_left_behind": 8, "other_atoms_that_moved_over_1_Å": ["Ti 2.4"], "band": [[0.0, 0.0], [0.1, 0.47], [0.1, 1.32], [0.2, 1.66], [0.3, 1.5], [0.7, 1.49], [0.7, 1.57], [1.0, 1.51], [1.4, 1.56], [2.1, 1.55], [2.6, 1.49]], "band's_warnings": ["neb_end_point"], "other_bands'_tops_eV": ["1.66", "2.38", "2.39", "2.39", "1.72 (to no well)", "2.25 (to no well)", "3.28 (unfinished)", "3.94 (unfinished)"], "moved_with_spin": false, "rise_in_the_cell's_pressure_from_start_to_top_GPa": 0.48}, "notes_on_the_results": {"doubts": ["The end lies under 0.05 eV below the top, on the band or in the single points, so the guest may fall straight back."]}}, {"cell": 3, "solution_energy_eV": {"r²SCAN": -1.34, "PBEsol": -1.33, "RPBE": -1.17}, "barrier_eV": {"r²SCAN": 2.1, "PBEsol": 2.27, "RPBE": 1.79}, "top_over_the_element_eV": {"r²SCAN": 0.76, "PBEsol": 0.94, "RPBE": 0.61}, "end_over_start_eV": {"r²SCAN": 1.74, "PBEsol": 1.85, "RPBE": 1.46}, "log10_of_the_hop's_rate_per_s": {"100 °C": {"r²SCAN": -15.5, "PBEsol": -17.8, "RPBE": -11.2, "spread": 6.6}, "400 °C": {"r²SCAN": -2.6, "PBEsol": -3.9, "RPBE": -0.2, "spread": 3.7}}, "in_r²SCAN": {"start's_distance_from_the_void_Å": 0.1, "at_the_start": {"neighbours": {"B": {"count": 4, "shortest_Å": 2.24, "mean_Å": 2.34}, "N": {"count": 4, "shortest_Å": 1.93, "mean_Å": 2.08}, "Ti": {"count": 7, "shortest_Å": 2.74, "mean_Å": 2.87}}, "charge_e": 0.87, "volume_Å³": 2.6, "moment_μB": 0.0}, "host_atoms_displaced_over_1_Å_at_the_start": {}, "rise_in_the_cell's_pressure_on_insertion_GPa": 0.9, "estimated_change_at_a_relaxed_volume_eV": {"solution_energy": -0.02, "barrier": -0.19}, "at_the_top": {"neighbours": {"B": {"count": 2, "shortest_Å": 2.04, "mean_Å": 2.04}, "N": {"count": 3, "shortest_Å": 1.84, "mean_Å": 2.06}, "Ti": {"count": 4, "shortest_Å": 2.37, "mean_Å": 2.63}}, "charge_e": 0.85, "volume_Å³": 2.7, "moment_μB": 0.0, "atoms_near": "N -0.80 1.65 -0.17; B 0.87 -0.70 1.70; B -0.30 -1.74 1.04; N 0.32 -0.92 -1.82; N -1.58 -1.60 0.36; Ti -0.62 0.95 -2.07; Ti 1.42 -2.08 -0.43; Ti -0.31 1.87 1.93; B 1.63 0.76 2.04; Ti -1.36 -1.93 -1.67; N 2.94 -0.37 -0.67; Ti 2.15 -0.38 -2.53; B 1.50 1.94 -2.31; N 1.92 2.56 -1.07; Ti 0.20 3.34 -0.50; N -2.19 -0.25 -2.57; B 1.53 -2.18 2.37; Ti 3.23 -1.04 1.16"}, "moving_most_across_the_top": "the guest", "at_the_end": {"neighbours": {"B": {"count": 1, "shortest_Å": 2.29, "mean_Å": 2.29}, "N": {"count": 4, "shortest_Å": 1.91, "mean_Å": 2.08}, "Ti": {"count": 6, "shortest_Å": 2.46, "mean_Å": 2.77}}, "charge_e": 0.86, "volume_Å³": 2.9, "moment_μB": 0.0}, "jump_Å": 3.72, "neighbours_left_behind": 11, "other_atoms_that_moved_over_1_Å": ["B 1.6", "N 1.4"], "band": [[0.0, 0.0], [0.2, 0.21], [0.3, 0.56], [0.4, 0.9], [1.9, 1.95], [3.0, 1.88], [3.7, 1.62]], "other_bands'_tops_eV": ["2.16", "2.81", "3.19", "2.85 (to no well)", "2.88 (unfinished)"], "moved_with_spin": false, "rise_in_the_cell's_pressure_from_start_to_top_GPa": 2.17}}, {"cell": 3, "barrier_eV": {"PBEsol": 0.55, "RPBE": 0.45}, "end_over_start_eV": {"PBEsol": 0.41, "RPBE": 0.24}, "log10_of_the_hop's_rate_per_s": {"100 °C": {"r²SCAN": 5.0, "PBEsol": 5.5, "RPBE": 6.8, "spread": 1.8}, "400 °C": {"r²SCAN": 8.8, "PBEsol": 9.1, "RPBE": 9.8, "spread": 1.0}}, "host_settled_by_eV": {"r²SCAN": 0.18}, "in_r²SCAN": {"start's_distance_from_the_void_Å": 0.7, "at_the_start": {"neighbours": {"B": {"count": 1, "shortest_Å": 1.99, "mean_Å": 1.99}, "N": {"count": 4, "shortest_Å": 1.88, "mean_Å": 2.14}, "Ti": {"count": 5, "shortest_Å": 2.54, "mean_Å": 2.9}}, "charge_e": 0.87, "volume_Å³": 3.0, "moment_μB": 0.0, "atoms_near": "N 1.45 0.82 -0.88; B -1.63 -0.91 -0.69; N -2.04 0.29 0.05; N -0.92 -2.02 -0.15; N 0.33 2.04 1.24; Ti 2.20 0.89 0.92; B 1.68 -0.10 -1.95; Ti -1.13 0.88 2.19; B -0.75 -2.24 1.32; B -0.80 2.64 0.49; N -0.94 -1.20 2.40; N 1.58 -1.54 -1.80; N 1.75 -0.61 2.21; B -1.22 -1.01 -2.52; Ti 1.13 -2.83 -0.46; Ti 0.78 2.36 -1.90; Ti -2.38 0.71 -1.94; N -0.81 3.10 -0.85; N 0.43 -3.18 1.45"}, "host_atoms_displaced_over_1_Å_at_the_start": {"Ti": 1}, "rise_in_the_cell's_pressure_on_insertion_GPa": 0.68, "estimated_change_at_a_relaxed_volume_eV": {"solution_energy": -0.01, "barrier": -0.02}, "at_the_top": {"neighbours": {"N": {"count": 3, "shortest_Å": 1.86, "mean_Å": 1.95}, "Ti": {"count": 6, "shortest_Å": 2.38, "mean_Å": 2.87}}, "charge_e": 0.87, "volume_Å³": 2.9, "moment_μB": 0.0, "atoms_near": "N 1.58 -0.75 0.63; N -1.17 -1.38 0.72; N 0.41 1.94 -0.47; Ti 2.13 0.75 -0.75; Ti -2.34 0.28 0.47; N 0.04 1.15 2.20; B -0.93 -2.47 -0.32; B -0.87 2.35 -1.10; N -2.20 0.11 -1.64; N 1.24 0.58 -2.46; Ti 0.70 -2.38 1.50; B -1.59 -1.01 -2.32; N -1.11 -2.24 -1.77; Ti 2.06 0.44 2.27; Ti -1.11 -0.56 2.89; N -2.00 2.45 -0.09; N 2.60 1.80 0.94; Ti -0.40 3.13 0.98; B 2.82 -1.44 0.96; N 0.23 -3.40 -0.13; B -1.21 1.83 2.63"}, "moving_most_across_the_top": "the guest", "at_the_end": {"neighbours": {"N": {"count": 4, "shortest_Å": 1.83, "mean_Å": 1.94}, "Ti": {"count": 6, "shortest_Å": 2.43, "mean_Å": 2.72}}, "charge_e": 0.85, "volume_Å³": 2.6, "moment_μB": 0.0}, "jump_Å": 2.25, "neighbours_left_behind": 7, "other_atoms_that_moved_over_1_Å": ["Ti 1.2"], "band": [[0.0, 0.0], [0.6, 0.09], [0.7, 0.49], [0.8, 0.29], [1.6, 0.56], [2.1, 0.44], [2.2, 0.4]], "other_bands'_tops_eV": ["0.56", "0.88", "1.31 (unfinished)", "1.34 (unfinished)"], "moved_with_spin": false, "rise_in_the_cell's_pressure_from_start_to_top_GPa": 0.62}}], "run_times": ["a search for paths on the learned potential PET-MAD-S 1.6 (121 atoms): 4,046 s on 16 vCPUs (AMD EPYC).", "r²SCAN relaxations and elastic bands in our DFT code, for a guest in a void, 17 runs (121 atoms): 27 to 120 s each on one H100.", "searches for saddles and their ends with a learned potential, and not DFT, 7 runs (121 atoms): 31 to 109 s each on one shared H100.", "searches for lower electronic states, and single points in r²SCAN, PBEsol and RPBE, in our DFT code, 8 runs (120 to 121 atoms): 31 to 97 s each on one H100.", "a search for paths on the learned potential PET-MAD-S 1.6, 2 runs (121 atoms): 2,100 to 2,142 s each on 4 vCPUs (Intel Xeon).", "r²SCAN relaxation of an element's crystal in our DFT code (1 atoms): 8 s on 8 vCPUs (AMD EPYC).", "PBEsol relaxation of an element's crystal in our DFT code (1 atoms): 7 s on 8 vCPUs (AMD EPYC).", "RPBE relaxation of an element's crystal in our DFT code (1 atoms): 6 s on 8 vCPUs (AMD EPYC).", "searches for lower electronic states, and single points in r²SCAN, PBEsol and RPBE, in our DFT code, 2 runs (120 atoms): 26 to 29 s each on one H200."]}